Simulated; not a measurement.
{"formula": "Pt2GaSe3", "space_group": "P-3m1", "property": "optical response and colour of a metal", "method": {"name": "r²SCAN+rVV10", "program": "dft", "known_error": "In our tests on 21 metals, its reflectance near 633 nm missed the measured one by 4 percentage points in the median, but by 19 to 28 in copper, TiN and AuAl₂, and in an earlier test by 38 in VN."}, "notes": ["The spectrum is that of independent particles, without local fields or spin–orbit coupling. The free electrons' damping isn't calculated, but taken as 0.1 eV. The transitions between bands are smeared by 0.1 eV, and their lifetimes, which would smooth peaks and dips, are left out.", "A reflectance is a flat surface's at normal incidence, and the colour is that of its mirror reflection in daylight. They and ε are means over polarisations. The film is free-standing and has that mean ε, and the sunlight is AM1.5G. The sphere is far smaller than the wavelength, and a value for a range is a mean over photon energy. The dip is the lowest clear local minimum from 390 to 750 nm, and its place is only rough.", "The lowest plasmon is taken as the first energy at which ε₁ rises through zero with an ε₂ under 2, or under 5 if that zero is sharp. The strongest peak of energy loss can lie far higher. Over 8 eV ε₁ often grazes zero, so the plasmon can be many eV wide, and another zero could have counted. Its energy hasn't been tested against measurement."], "values": {"unscreened_plasma_energy_of_free_electrons_eV": 2.49, "least_unscreened_plasma_energy_over_polarisations_eV": 2.33, "polarisation_of_plasmon_and_onset": "none, as they are those of the mean ε", "lowest_plasmon_eV": 20.66, "interband_onset_eV": null, "reflectance_percent": {"450 nm": 52, "550 nm": 50, "633 nm": 51, "650 nm": 52}, "permittivity_at_633_nm": {"ε1": 4.2, "ε2": 21}, "dip_in_reflectance": {"wavelength_nm": 520, "reflectance_percent": 49}, "interband_ε2": {"0.5 eV": 37, "0.75 eV": 40, "1 eV": 39, "1.25 eV": 24, "1.5 eV": 24, "2 eV": 20, "3 eV": 17, "5 eV": 8.7}, "colour_CIELAB": {"L*": 76, "a*": 2, "b*": -2, "C*": 3}, "sunlight_absorbed_by_an_opaque_piece_percent": 46, "daylight_through_a_10_nm_film_percent": 22, "width_of_hyperbolic_range_eV": 0.0, "absorption_of_a_small_sphere_in_water_um2_per_um3": {"400 to 700 nm": 13, "700 to 1350 nm": 4.9}, "mean_interband_ε2_from_800_to_2500_nm": 33}, "structure": {"cell": {"a": 7.44, "c": 4.988}, "sites": [["Pt", "1a", 0, 0, 0], ["Pt", "3e", 0.5, 0, 0], ["Ga", "2d", "1/3", "2/3", 0.3121], ["Se", "6i", 0.1715, 0.8285, 0.744]], "relaxed_in": "r²SCAN+rVV10", "starting_structure": "a calculated one from the Alexandria database"}, "ground_state": {"method": "r²SCAN+rVV10", "program": "dft", "energy_above_hull_meV_per_atom": 73, "magnetic_order": "none"}, "notes_on_the_results": {"notes": ["The free electrons' plasma energy is 2.49 eV (2.6 across c and 2.3 along c). The mean ε₁ first rises through zero at 0.33 eV, but with an ε₂ of 51 that is too damped to count as a plasmon. The lowest zero that is sharp, or has little loss, is the plasmon at 20.66 eV.", "Up to 8 eV, the mean ε₂ of the transitions between bands has a local peak of 40 at 0.8 eV. It is already over 1 at 0.3 eV, the lowest energy that is looked at, so no onset is given. A clear window, in which it stays under 1 just above the plasmon, is looked for only where the plasmon lies under 5 eV.", "At 633 nm, depending on the polarisation, it reflects 53% across c and 47% along c, a contrast of 6 points.", "The absorption of a small sphere of it in water has no strong, clear peak between 0.5 and 5 eV, but rises to 59 μm² per μm³ by 5 eV. The sphere's plasmon needs ε₁ near −3.5 and a small ε₂.", "From 3.51 eV to 5.16 eV, ε₁ is negative for one polarisation and positive for another, and that is the widest of several such stretches. But to count as hyperbolic it has to be larger in size than ε₂ in both, and no such range is 0.05 eV wide. Within that stretch it comes nearest at 4.22 eV, where ε is −2.5 + 8.8i across c and 2.1 + 7.2i along c."]}, "run_times": {"this_property": ["r²SCAN+rVV10 single point with independent-particle optics (12 atoms, 252 k-points, 63-point k-mesh for the optics, 187 bands, k·p interpolation between the k-points): 2.4 min on 4 vCPUs (Intel Xeon)."]}}